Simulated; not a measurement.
{"subject": "Diffusion of one Zn adatom on TiN(111), with a full layer of NH in the places of the next N", "series": ["Adatoms on TiN(111), with a full layer of NH in the places of the next N, in which the adatom changes"], "substrate": "The cell has Ti₄₈H₁₂N₄₈O₁₂ and one adatom, in 10.35 × 10.35 Å at 120°, and is 25.9 Å high. The slab was cut from the bulk crystal, with 7 atomic layers, of which 4 are Ti. The lowest 3 are held at the bulk's places. A held layer of O covers its back. Its lattice constants are r²SCAN+rVV10's. The full, ordered layer is an idealised ending. The clean slab was relaxed in each semilocal method, also from one random shake, which found nothing lower by over 0.02 eV.", "method": {"r²SCAN+rVV10": "Plane-wave PAW in the DFT code, with a cutoff of 570 eV (the middle of a smooth one), 3 × 3 k-points centred on Γ, Gaussian smearing of 0.15 eV extrapolated to zero, and a dipole correction. Sites and saddles were run without spin, unless a test of each found a lower magnetic state. Each site and saddle is converged to 0.03 eV/Å on DFT's own forces, and each saddle's DFT curvature along its path is negative or nearly zero, unless a doubt says otherwise. Forces had an SCF tolerance of 1e-6 eV an atom, which is looser than the default. Each energy had the default, and the program's search for lower electronic states.", "rev-vdW-DF2": "Converged in the same way in the same cell, with a cutoff of 510 eV. Its points began at r²SCAN+rVV10's, and it had no search of its own for other sites or paths.", "RPBE": "Converged in the same way in the same cell, with a cutoff of 510 eV. r²SCAN+rVV10's points didn't give its barriers, so it had a search of its own, from those paths.", "search": "The learned potential PET-MAD-S v1.6.0, corrected to this case's 22 r²SCAN+rVV10 points, proposed the structures. From 6 unlike places it found 2 sites and traced 1 path between sites. Exchange with the surface's atoms isn't covered. Every energy here is DFT's, but which sites a saddle joins, and the stability of each point in other directions, rest on that corrected potential. Two uncorrected potentials also relaxed starts on and between the surface's caps. DFT tried 4 proposals of theirs, which gave no site under the lowest until then.", "left_out": "The energies have no zero-point or thermal part, and no spin–orbit coupling. The cell is neutral, and the surface has no defects but those named."}, "known_errors": ["Against 87 measured barriers on flat faces, mostly of metals, r²SCAN+rVV10's median error is 26% (0.08 eV), more often too high than too low, which misses our mark of 20%. Between cases that share an adatom or a substrate and differ by over 0.1 eV, it has the right order in 169 of 186 pairs, with a mean error of 47% of the mean difference. The measurements have errors too, and those of different laboratories sometimes differ severalfold. Only 9 of them aren't on metals (Ge(001), Si(001), TiO2(110), graphene), and there the median error is 31% (0.09 eV), or 26% in PBEsol.", "Against 26 measured adsorption energies of metal atoms, nearly all on metals, r²SCAN+rVV10's median error is 26% (0.53 eV; always guessing the measured median gives 15%), and it binds too strongly in 21. That misses our mark of 10%.", "A harder search from other starts, begun on another potential, was made for 19 random cases of this sort (4 slower ones, on the less symmetric faces above all, had not ended, and may do worse). It changed 1 of 18 barriers by over 0.03 eV (+0.12 eV), and 3 more had a value in only one of the searches. Rearranged structures are only met by chance, and it met one over 0.1 eV below the usual search's lowest in 4 of those cases. In one its lowest site was 0.1 eV (3%) lower.", "Thicker or wider slabs of this sort weren't tried with an adatom."], "meanings": "An adsorption energy is from the clean slab and the free atom, and is negative where the atom binds. A barrier for hopping is the highest saddle on the lowest route that was found from the adatom's lowest site to a copy of it, less that site's energy. A structure counts as rearranged, and not as a site, if an atom of the slab has left its place, or if the adatom lies over 2 Å below where it would touch the slab from above (by covalent radii). Hydrogen isn't counted in that height, and at a site the hydrogens may have turned, and one may have left its atom, by up to 4.2 Å.", "doubts": ["Some of these results are doubtful; see the notes after them."], "energies_eV": {"barrier for hopping, in the easiest direction": {"r²SCAN+rVV10": 0.014, "rev-vdW-DF2": 0.008, "RPBE": 0.0}, "adsorption energy at the search's lowest site, which is only metastable": {"r²SCAN+rVV10": -0.21, "rev-vdW-DF2": -0.167, "RPBE": -0.019}, "adsorption energy in a structure with a surface bond to H opened": {"r²SCAN+rVV10": -1.082, "rev-vdW-DF2": -0.489, "RPBE": -0.041}}, "agreement_between_methods": ["The barrier for hopping spans 0.014 eV among these 3 methods.", "The adsorption energy spans 0.191 eV among these 3 methods, or 145% of their mean size.", "The adsorption energy in a structure with a surface bond to H opened spans 1.041 eV among these 3 methods, or 194% of their mean size.", "They agree on the sign of each energy that more than one of them gives."], "rates_per_second": {"about": "At 25, 100, 250 and 400 °C, for crossing one copy of that saddle from the site that its barrier counts from, by transition-state theory with no tunnelling or recrossing. Every method takes r²SCAN+rVV10's prefactors, which treat the adatom alone, on a held slab, as a quantum harmonic oscillator. The prefactors haven't been checked against measurements, and an error of 0.1 eV in a barrier changes a rate 49-fold at 25 °C and 5.6-fold at 400 °C.", "hopping, in the easiest direction": {"prefactor": "6.6e11, 6.6e11, 6.6e11, 6.6e11 (from vibrations of 0.8, 0.8 and 1.2 THz at the site, and 0.9 and 1.2 THz across the saddle)", "note": "The barrier is under 3 kT from 25 °C in r²SCAN+rVV10, rev-vdW-DF2 and RPBE. The motion is then no longer by separate hops, and the rate is only a scale.", "r²SCAN+rVV10": "3.8e11, 4.3e11, 4.8e11, 5.2e11", "rev-vdW-DF2": "4.8e11, 5.1e11, 5.5e11, 5.7e11", "RPBE": "6.6e11, 6.6e11, 6.6e11, 6.6e11", "fastest_over_slowest": "1.7, 1.5, 1.4, 1.3"}}, "routes_in_r²SCAN+rVV10": {"barrier for hopping, in the easiest direction": "Routes of this height span the whole plane. On the corrected potential one of them has 2 moves, of 1.7 and 1.7 Å, and advances by (2.6, -1.5) Å."}, "sites_and_saddles_in_r²SCAN+rVV10": {"lowest site": {"nearest_neighbours_A": "3 H at 2.59, 3 N at 3.35, 3 H at 3.91, 1 Ti at 3.93", "height_over_the_clean_slab's_outermost_atom_A": 1.86, "most_displaced_atom_of_the_slab": "H, by 0.08 Å", "adatom's_Bader_charge_e": 0.03, "adatom's_Hirshfeld_moment_muB": 0.0, "change_in_the_work_function_eV": 0.38, "atoms_around_the_adatom_A": "Zn 0.00 0.00 0.00; H -0.90 -1.56 -1.86; H 1.80 0.00 -1.86; H -0.90 1.56 -1.86; N -0.87 -1.49 -2.87; N 1.73 0.00 -2.87; N -0.87 1.50 -2.87; H 1.72 -2.97 -1.86; H -3.44 0.00 -1.86; H 1.72 2.98 -1.86; Ti 0.00 0.00 -3.93"}, "saddle of the hop": {"energy_over_the_lowest_site_eV": 0.014, "nearest_neighbours_A": "1 H at 2.52, 1 H at 2.53, 1 H at 3.08, 1 N at 3.32, 1 N at 3.33, 1 H at 3.41, 1 N at 3.80", "height_over_the_clean_slab's_outermost_atom_A": 1.95, "most_displaced_atom_of_the_slab": "H, by 0.09 Å", "adatom's_Bader_charge_e": 0.03, "adatom's_Hirshfeld_moment_muB": 0.0, "change_in_the_work_function_eV": 0.31, "adatom's_rough_share_of_the_motion_along_the_path": 0.99, "atoms_around_the_adatom_A": "Zn 0.00 0.00 0.00; H 0.22 1.58 -1.95; H 0.22 -1.60 -1.95; H -2.39 -0.01 -1.95; N 0.21 1.49 -2.97; N 0.21 -1.51 -2.97; H 2.80 -0.01 -1.94; N -2.38 -0.01 -2.96; N 2.80 -0.01 -2.96; Ti 1.07 -0.01 -4.02"}, "structure with a surface bond to H opened": {"found": "Apart from the search, by a relaxation that began with the atom inside such a bond. Here one N–H bond has gone from 1.01 to 3.28 Å, with that H 1.53 Å from the adatom. Any other method relaxed this structure.", "nearest_neighbours_A": "1 H at 1.53, 1 N at 1.96, 2 N at 2.21, 2 H at 2.37, 2 Ti at 2.84, 1 Ti at 3.09", "height_over_the_clean_slab's_outermost_atom_A": 0.26, "most_displaced_atom_of_the_slab": "H, by 2.44 Å, with its neighbours 1 Zn at 1.53 Å", "adatom's_Hirshfeld_moment_muB": 0.0, "atoms_around_the_adatom_A": "Zn 0.00 0.00 0.00; H 0.23 0.00 1.51; N -1.46 0.00 -1.31; N 1.11 1.47 -1.21; N 1.11 -1.48 -1.21; H 1.43 1.87 -0.32; H 1.43 -1.87 -0.32; Ti -0.61 1.49 -2.33; Ti -0.61 -1.50 -2.33; Ti 2.01 0.00 -2.35; H -1.45 2.99 -0.26; H -1.45 -2.99 -0.26; N -1.46 3.00 -1.27; N -1.46 -3.00 -1.27; N 0.28 0.00 -3.57; H 3.71 0.00 -0.25; Ti -3.12 0.00 -2.26; N 3.72 0.00 -1.26"}}, "in_the_other_searches": {"RPBE": {"lowest site": {"nearest_neighbours_A": "1 H at 3.76, 1 H at 3.77, 1 H at 4.31, 1 H at 4.33, 2 N at 4.72", "size_of_the_adatom's_moment_muB": 0.0}, "saddle of the easiest hop": {"nearest_neighbours_A": "1 H at 3.68, 1 H at 4.23, 1 H at 4.49, 1 H at 4.50", "size_of_the_adatom's_moment_muB": 0.0}}}, "clean_surface": {"work_function_eV": {"r²SCAN+rVV10": 2.51, "rev-vdW-DF2": 2.86, "RPBE": 2.53}, "top_layer's_d_band_centre_from_the_Fermi_level_eV": {"r²SCAN+rVV10": {"Ti": 1.07}}}, "free_atom": {"moment_muB": {"r²SCAN+rVV10": 0.0, "rev-vdW-DF2": 0.0, "RPBE": 0.0}}, "notes_on_the_results": {"doubts": ["The search's lowest site opens no bond of the surface's caps. A separate start, with the atom inside one of the surface's bonds to H, ended with one N–H bond open, 0.87 eV lower in r²SCAN+rVV10. So any barriers are those of a metastable adatom, and the barrier to that reaction wasn't calculated."]}, "run_times": ["r²SCAN+rVV10 relaxation of a clean slab (120 atoms): 717 s on 16 vCPUs (AMD EPYC).", "search for sites and paths on the learned potential PET-MAD-S v1.6.0 (121 atoms): 124 s on 8 vCPUs (Intel Xeon).", "r²SCAN+rVV10 single points that steer the search in the DFT code, 9 runs (121 atoms): 11 to 25 s each on one H100.", "search for sites and paths on the learned potential PET-MAD-S v1.6.0, corrected to the DFT points so far, 13 runs (121 atoms): 127 to 405 s each on 8 vCPUs (AMD EPYC, Intel Xeon).", "r²SCAN+rVV10 points that settle a minimum, and its search for lower states, in the DFT code, 8 runs (121 atoms): 56 to 127 s each on one H100.", "r²SCAN+rVV10 points that settle a saddle, and its search for lower states, in the DFT code, 2 runs (121 atoms): 60 to 74 s each on one H100.", "search for sites between the caps, on the learned potential PET-MAD-S v1.6.0 (121 atoms): 41 s on 16 vCPUs (AMD EPYC).", "search for sites between the caps, on the learned potential PET-OMAD-S v1.0.0 (121 atoms): 105 s on 16 vCPUs (AMD EPYC).", "r²SCAN+rVV10 single point of a clean slab, with the search for lower states, in the DFT code (120 atoms): 526 s on 16 vCPUs (AMD EPYC).", "r²SCAN+rVV10 states of a free atom in the DFT code (1 atoms): 24 s on 8 vCPUs (AMD EPYC).", "rev-vdW-DF2 relaxation of a clean slab, 2 runs (120 atoms): 29 to 290 s each on 16 vCPUs (AMD EPYC).", "rev-vdW-DF2 points that settle a minimum, and its search for lower states, in the DFT code, 4 runs (121 atoms): 33 to 62 s each on one H100.", "RPBE relaxation of a clean slab, 2 runs (120 atoms): 26 to 281 s each on 16 vCPUs (AMD EPYC).", "RPBE points that settle a minimum, and its search for lower states, in the DFT code, 10 runs (121 atoms): 34 to 52 s each on one H100.", "r²SCAN+rVV10 single points for the adatom's vibrations in the DFT code, 2 runs (121 atoms): 35 to 38 s each on one H100.", "rev-vdW-DF2 single point of a clean slab, with the search for lower states, in the DFT code (120 atoms): 359 s on 16 vCPUs (AMD EPYC).", "rev-vdW-DF2 states of a free atom in the DFT code (1 atoms): 20 s on 8 vCPUs (AMD EPYC).", "rev-vdW-DF2 points that settle a saddle, and its search for lower states, in the DFT code (121 atoms): 46 s on one H100.", "RPBE single point of a clean slab, with the search for lower states, in the DFT code (120 atoms): 257 s on 16 vCPUs (AMD EPYC).", "RPBE states of a free atom in the DFT code (1 atoms): 15 s on 8 vCPUs (AMD EPYC).", "RPBE points that settle a saddle, and its search for lower states, in the DFT code, 7 runs (121 atoms): 40 to 52 s each on one H100.", "RPBE single points that steer the search in the DFT code, 4 runs (121 atoms): 10 to 22 s each on one H100."]}